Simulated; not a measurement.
{"formula": "LaFe4Sb12", "space_group": "Im-3", "property": "sound speeds, the Debye temperature, and rough estimates of the thermal conductivity", "method": {"name": "Christoffel's equation for sound, starting from the crystal as relaxed in r²SCAN+D4", "program": "dft", "run_in": "r²SCAN+D4", "by_quantity": ["Debye temperature, longitudinal speed of sound, transverse speed of sound: r²SCAN+D4, from the elastic constants"], "in_general": "The elastic constants, from strained cells in the ground state's own method, give the speeds and the Debye temperature. Cahill's model gives the conductivity of a glass, and Slack's formula a rough one for the crystal, with no scattering calculated and the anharmonicity guessed from Poisson's ratio. In our test on 51 measured crystals, with r²SCAN's elastic constants, Slack's was typically off by a factor of 2.6, either way. The ground state's own program gives the stresses. Our own scripts fit the elastic constants to them, and apply the published formulas."}, "caution": "Some of these results are doubtful; see the notes after them.", "values": {"longitudinal_sound_speed_of_a_polycrystal_in_km/s": 4.58, "shear_sound_speed_of_a_polycrystal_in_km/s": 2.89, "Debye_mean_of_the_sound_speeds_in_km/s": 3.16, "highest_sound_speed_in_any_direction_in_km/s": 4.96, "lowest_sound_speed_in_any_direction_in_km/s": 2.63, "acoustic_impedance_of_a_polycrystal_in_MRayl": 36.4, "Debye_temperature_from_the_elastic_constants_in_K": 334, "least_lattice_thermal_conductivity_at_300_K_by_Cahill's_model_in_W/(m_K)": 0.68, "lattice_thermal_conductivity_at_300_K_by_Slack's_formula_in_W/(m_K)": null}, "structure": {"cell": {"a": 9.131}, "sites": [["La", "2a", 0, 0, 0], ["Fe", "8c", 0.25, 0.25, 0.25], ["Sb", "24g", 0, 0.1616, 0.3364]], "relaxed_in": "r²SCAN+D4", "starting_structure": "a calculated one from the Materials Project"}, "notes_on_the_results": {"notes": ["Sound, from the elastic constants by the DFT code's r²SCAN+D4: in a polycrystal 4.58 km/s lengthwise and 2.89 in shear, from a bulk modulus of 78.2 GPa, a shear modulus of 66.4 GPa and a density of 7.96 g/cm³. Its acoustic impedance is 36.4 MRayl.", "The three waves' speeds in km/s are 4.96, 2.63 and 2.63 along a. Over all directions they range from 2.63 to 4.96.", "Debye temperature: 334 K, from a mean speed of 3.16 km/s, which is over the single crystal's directions and weights the slowest waves most.", "Cahill's model gives 0.68 W/(m K) at 300 K for the conductivity that its lattice would have as a glass, which is roughly the least that it could have.", "In r²SCAN+D4 it is a metal, whose electrons carry and scatter heat, so Slack's estimate is left out.", "The constants are rough, as the moments change abruptly under strain.", "A scan of these strained cells with the program dftd4 found no sharp step in D4."], "on_the_method": {"caveats": ["The constants are rough, as the moments change abruptly under strain."]}}, "run_times": {"this_calculation": ["r²SCAN+D4 relaxation in a fixed cell for the elastic constants, 2 runs (34 atoms, 7×7×7 k-mesh, spin-polarised): 13 min (5 steps) and 43 min (8 steps) on 32 vCPUs (AMD EPYC).", "r²SCAN+D4 relaxation in a fixed cell for the elastic constants (34 atoms, 7×7×7 k-mesh, spin-polarised, 3 steps): 3.1 min on 16 vCPUs (AMD EPYC).", "dftd4, D4 dispersion coefficients under strain (34 atoms): 2 s on 4 vCPUs (AMD EPYC).", "Together these used 30 vCPU-hours."]}}